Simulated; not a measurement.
{"material": "amorphous Ni₇₀B₃₀", "nominal_atomic_percent": {"B": 30.0, "Ni": 70.0}, "how_its_cells_were_made": "The learned potential PET-MAD-S 1.6 cooled 6 melts of about 100 atoms (starting temperature 2300 to 2500 K) at 62 to 69 K/ps, with its pressure corrected to DFT's, to 45% of their starting temperature, and then to 300 K in a few ps. VASP, in r²SCAN at one k-point, without spin, then relaxed each glass's atoms and volume at 0 K. So fast a quench leaves more disorder than a real glass has, and the composition may really crystallise or unmix.", "cell": "Number 6 of 6. One cell's values scatter about the glass's.", "atoms_in_the_cell": {"B": 30, "Ni": 70}, "structure": {"method": "A learned potential's quench, relaxed in r²SCAN by VASP.", "cubic_cell_side_angstrom": 9.706, "positions_angstrom": {"B": [[1.01, 8.03, 7.09], [8.63, 0.43, 6.08], [8.52, 3.42, 8.1], [1.05, 5.12, 4.92], [6.11, 9.31, 4.6], [5.59, 5.0, 4.12], [2.96, 2.83, 7.46], [2.77, 7.54, 4.03], [7.59, 8.29, 0.44], [1.41, 2.81, 1.58], [4.95, 9.29, 2.09], [8.88, 7.9, 3.49], [6.3, 1.24, 8.61], [4.98, 6.26, 2.92], [7.42, 6.53, 6.01], [4.58, 5.77, 1.2], [7.34, 6.54, 0.64], [7.56, 1.11, 2.34], [8.28, 3.12, 4.79], [3.93, 0.24, 6.73], [3.42, 6.15, 7.03], [8.25, 4.07, 2.0], [3.71, 2.26, 3.85], [0.65, 0.97, 8.8], [7.22, 9.37, 8.66], [1.86, 8.52, 1.18], [5.88, 3.98, 6.85], [1.96, 5.12, 9.56], [1.23, 0.44, 4.71], [4.8, 7.14, 7.87]], "Ni": [[2.8, 0.97, 8.33], [7.52, 5.12, 7.54], [9.41, 8.26, 1.59], [7.36, 1.16, 4.51], [7.12, 4.68, 5.23], [1.91, 6.75, 5.71], [4.56, 3.62, 5.36], [9.52, 4.13, 3.7], [3.44, 0.33, 3.1], [7.04, 2.56, 1.04], [4.83, 1.0, 5.05], [8.91, 6.96, 9.28], [2.3, 4.44, 6.36], [9.23, 0.24, 3.4], [2.29, 3.89, 3.85], [2.82, 4.84, 1.6], [3.29, 7.24, 2.09], [0.23, 4.75, 8.54], [8.99, 6.29, 4.63], [3.71, 5.82, 4.4], [8.4, 1.4, 8.06], [2.42, 3.23, 9.41], [5.36, 5.89, 6.36], [4.18, 4.37, 7.91], [4.62, 3.85, 2.95], [4.84, 2.01, 7.25], [5.04, 9.24, 8.38], [7.99, 4.68, 0.17], [3.6, 9.29, 0.64], [8.63, 6.13, 2.24], [6.67, 0.34, 6.75], [1.41, 0.83, 0.99], [6.66, 6.69, 4.0], [1.67, 6.39, 8.04], [4.75, 8.14, 3.73], [2.63, 1.88, 5.66], [9.64, 2.63, 9.67], [1.01, 0.31, 6.85], [9.45, 4.21, 6.16], [3.06, 8.24, 7.52], [8.81, 8.81, 7.57], [7.7, 8.39, 5.28], [3.28, 2.31, 1.79], [1.51, 1.77, 3.36], [4.67, 1.73, 9.66], [7.01, 3.29, 3.32], [9.18, 2.3, 2.23], [5.83, 5.82, 9.19], [0.3, 8.46, 5.2], [7.07, 8.92, 2.83], [0.96, 2.62, 7.52], [9.29, 6.61, 6.9], [8.64, 0.43, 0.51], [6.42, 5.21, 1.96], [5.68, 7.51, 1.33], [6.81, 7.51, 7.74], [5.1, 8.35, 6.08], [0.0, 1.91, 5.32], [2.78, 9.08, 5.28], [3.56, 6.56, 9.4], [1.51, 8.73, 3.1], [6.47, 3.22, 8.59], [7.34, 2.67, 6.42], [4.82, 3.91, 0.57], [5.53, 1.45, 2.67], [6.3, 0.14, 0.71], [1.15, 8.74, 9.04], [1.34, 6.23, 3.28], [1.26, 6.68, 0.77], [0.47, 4.5, 1.35]]}}, "density": {"method": "The volume that VASP's r²SCAN gave after the learned potential's quench.", "known_error": "Against 31 measured amorphous metals it was 3% high on average, and its root-mean-square error in a change was 9%.", "g_per_cm3": 8.05}, "resistivity": {"method": "Calculated by the Kubo–Greenwood formula, in r²SCAN without spin, by our plane-wave PAW DFT code, at 500 eV on a shifted 3×3×3 mesh. The formula's delta function is broadened to a half-width of 0.1 eV at 1/e of its height. The conductivity is averaged over the axes. The structure is VASP's relaxed one, with no thermal motion, so the temperature enters only by the Fermi function. Spin–orbit coupling, localisation beyond the cell, and a real sample's impurities, voids and surfaces are left out.", "known_error": "It narrowly missed our bar on 93 measured amorphous metals with under 40% of Mn, Fe and Co. It was about 10% low on average, and the root-mean-square error of the logarithm was 26% (32% among films), against 53% for one constant. By a split made afterwards, the 71 that are based on transition metals give 21% against 28%, with 83% of clearly different pairs in the right order, where our bar is 85%. All ten that measure over 300 µΩ cm came out at 0.4 to 0.7 of that. Only one of the 93 held nitrogen, and none was a boride or phosphide of an early transition metal.", "cautions": ["Some of these results are doubtful; see the notes after them."], "at_300_k_microohm_cm": 112.0, "at_other_broadenings_microohm_cm": {"0.05 eV": 116.0, "0.2 eV": 116.0, "0.4 eV": 126.0}, "notes_on_the_results": {"cautions": ["In this cell, the program found no broadening at which the conductivity is level at 300 K.", "Among the checked alloys that were calculated at 100 to 200 µΩ cm, one constant did as well as this method (22%), so a small difference from another such alloy may not be real."]}}, "density_of_states": {"method": "Our sums over the same levels, in r²SCAN without spin, by our plane-wave PAW DFT code, each broadened by exp(−x²/s²) with s = 0.15 eV, and counting both spins.", "known_error": "It wasn't checked against measurements. A measured Sommerfeld coefficient is larger than the bare one, by the electrons' coupling to vibrations and spins.", "at_the_fermi_level_per_ev_and_atom": 0.56}, "run_times": ["r²SCAN ground state and Kubo–Greenwood sums in our DFT code (100 atoms): 130 s on 16 vCPUs (AMD EPYC)."]}